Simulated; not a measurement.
{"formula": "YPtAl6", "space_group": "P4/mmm", "property": "relaxed structure and formation energy", "method": {"name": "r²SCAN", "program": "dft", "known_error": "On alloys and other crystals with few anions or none in our tests, it missed measured formation enthalpies by 0.05 eV per atom and volumes by 1.5% on average. Its competing phases and elements may have used any of our builds. Put on one zero, their energies agreed within 0.13 meV per atom in nine of ten, but about one magnetic run in fifty ended in another state."}, "notes": ["A learned potential took the relaxation's first steps, and DFT finished it. No distortion of lower symmetry was looked for, except any that an order of spins or orbitals brings, so the crystal may be unstable against one.", "The values with spin–orbit coupling rest on a further run, with no atom moved. All the others leave it out.", "The hull is built from a list of measured and predicted phases of these elements, in the same method. Most of those were relaxed by a learned potential and then loosely by DFT, which in a few left the potential's cell as it was.", "In our tests the cohesive energies of 22 transition metals missed by 0.4 eV per atom on average, and a compound carries its elements' errors in proportion.", "The states at the Fermi level are averaged over about 0.1 eV.", "A label such as Al1 counts that element's sites, in the structure's order.", "The formation energy is relative to hcp Y (ferromagnetic in r²SCAN, unlike the real metal; the moments lower that metal by about 40 meV per Y atom), fcc Pt and fcc Al.", "Our list of phases has no other structure of this formula, so none was compared."], "values": {"formation_energy_eV_per_atom": -0.582, "energy_above_hull_meV_per_atom": 58, "cohesive_energy_eV_per_atom": 4.5, "band_gap_eV": 0.0, "states_at_fermi_level_per_eV_per_atom": 0.2, "unenhanced_sommerfeld_coefficient_mJ_per_K2_per_mol_of_atoms": 0.48, "density_g_per_cm3": 4.92, "volume_Å3_per_atom": 18.8, "magnetic_order": "none", "formation_energy_with_spin_orbit_eV_per_atom": -0.58, "band_gap_with_spin_orbit_eV": 0.0, "states_at_fermi_level_with_spin_orbit_per_eV_per_atom": 0.2, "dimensions_of_bonding": 3, "is_polar": false, "nearest_neighbours_Å": {"Al–Al": 2.48, "Pt–Al": 2.54, "Y–Al": 3.21}, "neighbours": {"Y": "16 Al (8 at 3.21 and 8 at 3.55 Å)", "Pt": "8 Al at 2.54 Å [cube]", "Al1": "5 Al (1 at 2.48 and 4 at 2.65 Å) and 4 Y at 3.21 Å", "Al2": "2 Pt at 2.54 Å, 7 Al (2 at 2.65, 1 at 2.87 and 4 at 2.96 Å) and 2 Y at 3.55 Å"}, "lowest_mixture_of_other_formulas": [{"formula": "Y4Pt9Al24", "space_group": "P-1", "share_of_atoms": 0.514, "formation_energy_eV_per_atom": -0.993, "structure_is_by_analogy": true}, {"formula": "YAl3", "space_group": "P6_3/mmc", "share_of_atoms": 0.278, "formation_energy_eV_per_atom": -0.468, "structure_is_from": "the Materials Project"}, {"formula": "Al", "share_of_atoms": 0.208}], "energy_above_that_mixture_meV_per_atom": 58}, "structure": {"cell": {"a": 4.184, "c": 8.591}, "sites": [["Y", "1a", 0, 0, 0], ["Pt", "1b", 0, 0, 0.5], ["Al", "2h", 0.5, 0.5, 0.1445], ["Al", "4i", 0, 0.5, 0.3331]], "relaxed_in": "r²SCAN", "before_relaxation": {"source": "a calculated one from the Alexandria database", "space_group": "P4/mmm", "cell": {"a": 4.212, "c": 8.595}, "sites": [["Y", "1a", 0, 0, 0], ["Pt", "1b", 0, 0, 0.5], ["Al", "2h", 0.5, 0.5, 0.1445], ["Al", "4i", 0, 0.5, 0.3321]]}}, "notes_on_the_results": {"notes": ["No moments survive from a start with parallel spins."]}, "run_times": {"relaxation_and_ground_state": ["The learned potential PET-MAD, first guess at the structure, which DFT may not use (8 atoms): 12 s on 4 vCPUs (Intel Xeon).", "r²SCAN single point, 4 runs (8 atoms): from 5 s (216 k-points, light settings) to 12 s (576 k-points) on 4 vCPUs (AMD EPYC), summing to 35 s.", "r²SCAN relaxation (8 atoms, 294 k-points, 6 steps): 13 s on 4 vCPUs (AMD EPYC).", "r²SCAN single point with band energies (8 atoms, 294 k-points, bands at 158 k-points): 11 s on 4 vCPUs (AMD EPYC).", "r²SCAN single point with density of states (8 atoms, 128 k-points, 1,024-point k-mesh for the density of states): 11 s on 4 vCPUs (AMD EPYC).", "r²SCAN+SOC single point with density of states (8 atoms, 128 k-points, 1,024-point k-mesh for the density of states): 12 s on 16 vCPUs (AMD EPYC).", "Together these used 8.7 vCPU-minutes."]}}